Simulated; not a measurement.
{"formula": "Ca2FeIr3Ga4", "space_group": "P-4m2", "property": "Mössbauer parameters", "of": {"nucleus": "193Ir"}, "method": {"name": "r²SCAN", "program": "dft", "known_error": "These runs use the DFT code's usual PAW data, as the ground state did."}, "notes": ["The hyperfine field rests on the calculated magnetic order, leaves out its orbital and dipolar parts, which can be as large, and isn't given as a value. It has hardly been tested at this nucleus, and may be several times off.", "Spin–orbit coupling is left out, which can move the gradients at and beside Ir. In our tests it moved some heavy elements' by next to nothing, and Bi's in Bi₂Se₃ by over half.", "The gradients are those of the magnetic state, whose order, uneven filling of the orbitals or slight distortion can give a site a gradient or an asymmetry that the structure's symmetry forbids.", "The remaining notes are on the crystal's structure and ground state.", "r²SCAN puts the magnetic metals Cr, Fe and Co too low in energy beside many of their compounds, so one that has been made can seem unstable, most of all where that element is among its competing phases.", "r²SCAN can give a metal moments that are too large, or that the real one lacks, and can choose the wrong order."], "structure": {"cell": {"a": 4.032, "c": 10.986}, "sites": [["Ca", "2g", 0, 0.5, 0.2532], ["Fe", "1a", 0, 0, 0], ["Ir", "1b", 0.5, 0.5, 0], ["Ir", "2g", 0, 0.5, 0.6357], ["Ga", "1c", 0.5, 0.5, 0.5], ["Ga", "1d", 0, 0, 0.5], ["Ga", "2g", 0, 0.5, 0.863]], "relaxed_in": "r²SCAN", "starting_structure": "a calculated one from the Alexandria database"}, "values": {"sites": {"Ir1": {"isomer_shift_mm_per_s": 0.13, "quadrupole_splitting_mm_per_s": 1.46, "Vzz_1e21_V_per_m2": 9.47, "asymmetry": 0, "Vzz_axis": "along c", "contact_hyperfine_field_T": null}, "Ir2": {"isomer_shift_mm_per_s": 1.27, "quadrupole_splitting_mm_per_s": -2.7, "Vzz_1e21_V_per_m2": -17.5, "asymmetry": 0.09, "Vzz_axis": "along c (towards a neighbouring Ga)", "contact_hyperfine_field_T": null}}, "mean_isomer_shift_mm_per_s": 0.89}, "ground_state": {"method": "r²SCAN", "program": "dft", "energy_above_hull_meV_per_atom": 76, "magnetic_order": "ferromagnetic"}, "notes_on_the_results": {"notes": ["The parameters are for atoms at rest. Velocities are for the γ ray of 73 keV. The splitting has the sign of eQVzz, for the ground level's tabulated quadrupole moment Q of +751 mb (Stone, IAEA, INDC(NDS)-0833, 2021). A site's number counts its element's sites in the structure's order.", "At Ir1 the calculation gives a contact hyperfine field of −41.5 T, counted as positive along the crystal's net spin moment.", "At Ir2 the calculation gives a contact hyperfine field of −23.5 T, counted as positive along the crystal's net spin moment.", "By Löwdin's projections in the DFT code, Ir1's d orbitals hold 8.12 electrons, and dxy + dx²−y² − (dxz + dyz)/2 − dz² is −0.06, with z along the axis of Vzz; Ir2's d orbitals hold 8.25 electrons, and dxy + dx²−y² − (dxz + dyz)/2 − dz² is +0.11, with z along the axis of Vzz. These counts move charge from anions to cations, so they compare only between sites with like neighbours, and to about 0.03 electron. A positive imbalance makes Vzz more positive, but uneven p orbitals, which aren't counted, often outweigh it.", "The isomer shift is against Ir metal, from the density at the nucleus by a straight line that is fitted to the measured shifts of 7 sites. So few sites make the known error itself unsure, and five of them are complex ions, which we calculated in salts of our own choice."]}, "run_times": {"this_property": ["r²SCAN single point with electric field gradients (10 atoms, 2,250 k-points, spin-polarised): 1.9 min on 16 vCPUs (Intel Xeon).", "r²SCAN single point with electric field gradients on a coarser k-mesh as a check (10 atoms, 968 k-points, spin-polarised): 3.7 min on 4 vCPUs (Intel Xeon).", "r²SCAN single point (10 atoms, 864 k-points, spin-polarised): 84 s on 16 vCPUs (AMD EPYC).", "Together these used 68 vCPU-minutes."]}}